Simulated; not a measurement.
{"material": "amorphous Sc₀.₅Ti₀.₅O₁.₀₇N₀.₄₆ on In₂AsP", "family": "amorphous insulators on silicon, germanium and other cubic channels", "design": {"channel": "In2AsP", "host": "Ti", "guest": "Sc", "share": 0.5, "nitrogen": 0.3}, "what": "one cell of amorphous Sc₀.₅Ti₀.₅O₁.₀₇N₀.₄₆", "formula": "Sc21Ti21N19O45", "method": "Quenched from the melt with the learned potential PET-MAD, which also gave the vibrations, and relaxed with its cell in r²SCAN (our DFT code). The gap with vibrations is from one snapshot, so its difference from the gap at rest is noisy. A gap is at Γ. It passes over one filled level for every 20 anions, and up to as many empty ones that are spread over fewer than ten atoms. The optical permittivity is from r²SCAN in VASP.", "check_against_measurements": {"summary": "This method failed its check, against internal photoemission from one group on 12 channels and photoemission from seven groups on silicon. Between channels, a change in the insulator's conduction edge over the channel's valence edge was 0.68 eV off (root mean square), where 0.5 was allowed and predicting no change gives 0.70. A change of insulator was 0.69 eV off for electrons, against 0.64, and 0.87 for holes, against 0.92. Without silica, both were about twice as far off as predicting no change. Against internal photoemission, the conduction edges of insulators other than silica lay 0.5 eV too low on silicon, on average, and 0.5 eV too high on germanium. Barriers for holes were 0.7 eV too high on average, and Al₂O₃'s and HfO₂'s on silicon 0.9 to 2.3 eV too high. Nine of the alloy channels weren't compared, SiGe among them. The channel's gap, which the barrier for electrons subtracts, is unchecked, as are the density, the permittivity and the bonds.", "properties": {}}, "caveats": ["By our own rule, a cell is partly crystallised if its cations' strongest Bragg peak is over half a perfect crystal's. Glassy ones have 0.15 to 0.4 of it, and some lie between.", "The hybrid's gaps of these glasses can miss those of real films by about 2 eV either way. Silica's is 9.9 eV against a measured 8.9 (Afanas'ev and Stesmans, 2000)."], "quench_ps": 13.8, "partly_crystallised": false, "density_g_cm3": 3.62, "optical_permittivity_zz": 5.371, "gap_ev": {"r2scan": 2.781, "hse06": 3.692, "dielectric_dependent_pbe0": 3.923, "dielectric_dependent_pbe0_with_vibrations": 3.704}, "cations": {"Sc": {"anions_around": 5.762, "median_bond_angstrom": 2.114}, "Ti": {"anions_around": 5.143, "median_bond_angstrom": 1.953}}, "largest_force_left_ev_angstrom": 0.049, "structure_from_learned_potential": {"lattice_angstrom": [[11.039, 0.0, 0.0], [0.0, 11.039, 0.0], [0.0, 0.0, 11.039]], "sites_fractional": [["O", 0.7501, 0.9074, 0.7628], ["Sc", 0.8436, 0.8464, 0.1131], ["Ti", 0.9087, 0.9223, 0.8381], ["Ti", 0.7265, 0.1126, 0.2253], ["Sc", 0.9202, 0.5311, 0.1843], ["Sc", 0.667, 0.3274, 0.7728], ["O", 0.7754, 0.2565, 0.9045], ["O", 0.6291, 0.1801, 0.6477], ["O", 0.9472, 0.975, 0.0012], ["N", 0.1587, 0.1938, 0.1849], ["O", 0.9264, 0.0572, 0.7324], ["O", 0.7791, 0.5781, 0.3004], ["Ti", 0.5657, 0.9007, 0.1793], ["Ti", 0.3254, 0.146, 0.1938], ["N", 0.3726, 0.5593, 0.8876], ["Ti", 0.9269, 0.3766, 0.5939], ["Sc", 0.4384, 0.5179, 0.5515], ["Ti", 0.6571, 0.4007, 0.0294], ["Sc", 0.279, 0.2784, 0.5557], ["Sc", 0.9107, 0.4101, 0.8985], ["O", 0.8094, 0.4311, 0.0727], ["O", 0.3519, 0.2138, 0.7574], ["O", 0.5989, 0.6944, 0.4304], ["N", 0.6777, 0.9684, 0.3103], ["N", 0.4108, 0.1344, 0.5212], ["Sc", 0.1867, 0.9045, 0.7583], ["Ti", 0.5436, 0.0564, 0.4115], ["N", 0.0204, 0.8098, 0.7957], ["O", 0.1441, 0.9451, 0.5826], ["Ti", 0.2746, 0.7257, 0.4839], ["N", 0.3615, 0.9703, 0.687], ["O", 0.1314, 0.6958, 0.5581], ["Ti", 0.3028, 0.9956, 0.5388], ["O", 0.9643, 0.2584, 0.4805], ["O", 0.3054, 0.4324, 0.6389], ["Ti", 0.55, 0.3389, 0.2744], ["N", 0.8714, 0.7605, 0.4965], ["Sc", 0.0289, 0.7385, 0.3811], ["Ti", 0.3379, 0.8752, 0.2811], ["N", 0.5551, 0.4346, 0.4156], ["O", 0.2213, 0.3632, 0.9094], ["O", 0.5666, 0.7425, 0.8584], ["N", 0.236, 0.4613, 0.1411], ["Ti", 0.2068, 0.4953, 0.3062], ["Sc", 0.5538, 0.1423, 0.9957], ["O", 0.8914, 0.1336, 0.2018], ["O", 0.938, 0.6915, 0.0977], ["O", 0.6928, 0.4837, 0.8763], ["N", 0.9367, 0.8818, 0.2829], ["Sc", 0.0636, 0.0146, 0.2255], ["Ti", 0.4604, 0.106, 0.6993], ["O", 0.0183, 0.2475, 0.9688], ["O", 0.0619, 0.5789, 0.3036], ["N", 0.759, 0.3835, 0.5935], ["O", 0.5731, 0.4782, 0.1523], ["O", 0.8531, 0.0292, 0.4991], ["Ti", 0.6231, 0.3167, 0.522], ["Sc", 0.1413, 0.2178, 0.8185], ["O", 0.491, 0.9391, 0.0268], ["Sc", 0.7686, 0.5934, 0.483], ["Ti", 0.8189, 0.8966, 0.4054], ["O", 0.5288, 0.3936, 0.6638], ["O", 0.3721, 0.1428, 0.0381], ["O", 0.9876, 0.3375, 0.743], ["Sc", 0.9749, 0.6847, 0.6488], ["N", 0.6294, 0.2047, 0.3715], ["O", 0.4009, 0.2818, 0.2548], ["O", 0.8116, 0.7903, 0.9326], ["O", 0.152, 0.1855, 0.6359], ["O", 0.5379, 0.313, 0.9136], ["O", 0.007, 0.3646, 0.2203], ["Sc", 0.3882, 0.3895, 0.8067], ["Ti", 0.9906, 0.6804, 0.9318], ["Sc", 0.6368, 0.9017, 0.9117], ["Ti", 0.1155, 0.3331, 0.0917], ["O", 0.1012, 0.0878, 0.3861], ["N", 0.704, 0.0301, 0.0708], ["O", 0.9415, 0.5325, 0.5426], ["O", 0.3116, 0.8232, 0.8708], ["N", 0.4212, 0.6929, 0.631], ["N", 0.9131, 0.5886, 0.8114], ["O", 0.3904, 0.8694, 0.4609], ["O", 0.1545, 0.673, 0.9564], ["N", 0.2019, 0.7969, 0.3504], ["Sc", 0.7473, 0.0396, 0.6473], ["Sc", 0.3101, 0.968, 0.9866], ["Sc", 0.0215, 0.0836, 0.5588], ["Ti", 0.5664, 0.772, 0.5694], ["N", 0.4581, 0.7769, 0.2284], ["O", 0.6388, 0.2537, 0.1336], ["O", 0.6129, 0.9418, 0.5482], ["O", 0.678, 0.772, 0.1452], ["N", 0.1929, 0.3514, 0.3992], ["O", 0.1824, 0.0416, 0.8736], ["Sc", 0.7306, 0.6518, 0.8203], ["Sc", 0.8739, 0.1431, 0.0137], ["N", 0.4412, 0.0265, 0.2743], ["O", 0.5638, 0.056, 0.8338], ["Sc", 0.6036, 0.6386, 0.2497], ["Ti", 0.411, 0.702, 0.8121], ["Ti", 0.2278, 0.5276, 0.9808], ["Ti", 0.071, 0.2581, 0.341], ["O", 0.2379, 0.9635, 0.156], ["O", 0.3211, 0.5788, 0.4113], ["O", 0.033, 0.4862, 0.0097], ["O", 0.6822, 0.6714, 0.644]]}, "structure_after_r2scan": {"lattice_angstrom": [[11.178, 0.303, 0.0], [0.303, 11.037, 0.196], [0.0, 0.196, 10.926]], "sites_fractional": [["O", 0.7531, 0.8851, 0.753], ["Sc", 0.8468, 0.8501, 0.1152], ["Ti", 0.9022, 0.912, 0.8379], ["Ti", 0.7248, 0.1182, 0.2201], ["Sc", 0.9138, 0.5279, 0.1879], ["Sc", 0.6713, 0.33, 0.7661], ["O", 0.7798, 0.261, 0.9077], ["O", 0.6302, 0.1877, 0.6373], ["O", 0.9437, 0.9664, 0.9967], ["N", 0.1622, 0.1909, 0.1925], ["O", 0.9109, 0.0557, 0.7373], ["O", 0.7765, 0.5749, 0.3053], ["Ti", 0.5757, 0.9053, 0.1821], ["Ti", 0.3305, 0.1526, 0.1897], ["N", 0.3816, 0.5514, 0.8947], ["Ti", 0.9268, 0.3758, 0.5905], ["Sc", 0.4344, 0.5258, 0.5435], ["Ti", 0.6586, 0.4025, 0.0226], ["Sc", 0.2794, 0.2791, 0.5623], ["Sc", 0.9066, 0.4109, 0.8982], ["O", 0.8052, 0.4362, 0.0715], ["O", 0.3618, 0.2152, 0.7529], ["O", 0.5858, 0.6892, 0.4338], ["N", 0.6759, 0.9707, 0.3147], ["N", 0.4068, 0.1329, 0.52], ["Sc", 0.184, 0.8952, 0.7767], ["Ti", 0.5427, 0.0644, 0.4115], ["N", 0.0189, 0.8049, 0.7939], ["O", 0.1466, 0.9353, 0.5985], ["Ti", 0.2586, 0.7381, 0.4796], ["N", 0.365, 0.9716, 0.6985], ["O", 0.1197, 0.6939, 0.5456], ["Ti", 0.2953, 0.0014, 0.5534], ["O", 0.9665, 0.254, 0.4836], ["O", 0.3074, 0.4362, 0.6331], ["Ti", 0.5434, 0.3424, 0.2665], ["N", 0.8668, 0.7583, 0.4932], ["Sc", 0.0232, 0.7315, 0.3757], ["Ti", 0.3467, 0.882, 0.2833], ["N", 0.546, 0.4397, 0.4043], ["O", 0.2226, 0.3677, 0.898], ["O", 0.5668, 0.742, 0.8648], ["N", 0.2293, 0.4532, 0.141], ["Ti", 0.2081, 0.4932, 0.3073], ["Sc", 0.5584, 0.1424, 0.9885], ["O", 0.8806, 0.1415, 0.197], ["O", 0.9438, 0.6906, 0.105], ["O", 0.6952, 0.4845, 0.8663], ["N", 0.9382, 0.8863, 0.2838], ["Sc", 0.0897, 0.989, 0.252], ["Ti", 0.4665, 0.1009, 0.693], ["O", 0.0231, 0.2487, 0.9718], ["O", 0.061, 0.5724, 0.3018], ["N", 0.7594, 0.3919, 0.5836], ["O", 0.5734, 0.4826, 0.1454], ["O", 0.854, 0.0276, 0.5047], ["Ti", 0.6267, 0.324, 0.5141], ["Sc", 0.1442, 0.2202, 0.8213], ["O", 0.5019, 0.9475, 0.0228], ["Sc", 0.7661, 0.595, 0.489], ["Ti", 0.8215, 0.9033, 0.4059], ["O", 0.5321, 0.402, 0.6558], ["O", 0.3764, 0.1501, 0.031], ["O", 0.9869, 0.333, 0.7425], ["Sc", 0.9724, 0.6854, 0.6488], ["N", 0.6274, 0.2093, 0.3689], ["O", 0.3985, 0.2867, 0.2493], ["O", 0.809, 0.7883, 0.94], ["O", 0.1587, 0.1738, 0.6385], ["O", 0.5445, 0.3149, 0.9037], ["O", 0.001, 0.3582, 0.2257], ["Sc", 0.3939, 0.3891, 0.7984], ["Ti", 0.9907, 0.6656, 0.9373], ["Sc", 0.6415, 0.8956, 0.9114], ["Ti", 0.1084, 0.3333, 0.0977], ["O", 0.1111, 0.0816, 0.4023], ["N", 0.7056, 0.0269, 0.0727], ["O", 0.9423, 0.5323, 0.5436], ["O", 0.3158, 0.8188, 0.8868], ["N", 0.4154, 0.6948, 0.6388], ["N", 0.9102, 0.5886, 0.8114], ["O", 0.3777, 0.8706, 0.4652], ["O", 0.1537, 0.6597, 0.9354], ["N", 0.1874, 0.821, 0.3443], ["Sc", 0.7404, 0.034, 0.6503], ["Sc", 0.3225, 0.974, 0.9851], ["Sc", 0.018, 0.0804, 0.5699], ["Ti", 0.5521, 0.7742, 0.5682], ["N", 0.4623, 0.7824, 0.2255], ["O", 0.6334, 0.2542, 0.1268], ["O", 0.5986, 0.9482, 0.5546], ["O", 0.6834, 0.7732, 0.1543], ["N", 0.1914, 0.3494, 0.4026], ["O", 0.1828, 0.0421, 0.877], ["Sc", 0.7308, 0.6571, 0.8163], ["Sc", 0.8837, 0.1395, 0.0106], ["N", 0.4431, 0.0282, 0.2741], ["O", 0.586, 0.057, 0.8236], ["Sc", 0.6024, 0.6349, 0.2516], ["Ti", 0.4155, 0.6984, 0.8211], ["Ti", 0.2353, 0.5176, 0.975], ["Ti", 0.0784, 0.2524, 0.3463], ["O", 0.2514, 0.9681, 0.1529], ["O", 0.3108, 0.5913, 0.4054], ["O", 0.0236, 0.4872, 0.0114], ["O", 0.6763, 0.6753, 0.6419]]}, "run_times": ["r²SCAN and HSE06 on the channel's crystal in our DFT code (8 atoms): 118 s on 16 vCPUs (AMD EPYC).", "melt, quench and vibrations of the glass with PET-MAD, 6 runs (106 atoms): 1,530 to 4,937 s each on 4 vCPUs (AMD EPYC).", "r²SCAN relaxation of the glass in our DFT code, 6 runs (106 atoms): 172 to 680 s each on 16 vCPUs (AMD EPYC, Intel Xeon).", "levels of the glass in our DFT code, once with HSE06 and twice with dielectric-dependent PBE0, 6 runs (106 atoms): 257 to 718 s each on 16 vCPUs (AMD EPYC, Intel Xeon).", "melt and quench of the insulator on the channel with PET-MAD, 10 runs (255 atoms): 918 to 1,456 s each on 16 vCPUs (AMD EPYC).", "r²SCAN relaxation of the stack in our DFT code, 10 runs (255 atoms): 336 to 811 s each on 16 vCPUs (AMD EPYC, Intel Xeon)."]}